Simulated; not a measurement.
{"formula": "La4FeSn", "space_group": "Immm", "property": "magnetic ground state among collinear orders", "method": {"name": "r²SCAN", "program": "dft", "known_error": "On metals of V to Ni other than oxides and halides in our tests, it told rightly whether a magnet has a net moment or is an antiferromagnet in 82 of 96, made strong magnets' net moments 14% too large on average, and gave moments to 13 of 22 that have no magnetic order. Its competing phases and elements may have used any of our builds. Put on one zero, their energies agreed within 0.13 meV per atom in nine of ten, but about one magnetic run in fifty ended in another state."}, "notes": ["The moments are spins alone, and a site's is that within a sphere whose radius is about 0.4 of its atom's shortest bond.", "A label such as La1 counts that element's sites, in the structure's order.", "The values with spin–orbit coupling rest on a further run, with no atom moved and the spins started along c. All the others leave it out.", "The polarisation is averaged over about 0.1 eV.", "Moments that are too large can reverse the polarisation's sign, as they do in iron.", "r²SCAN puts the magnetic metals Cr, Fe and Co too low in energy beside many of their compounds, so one that has been made can seem unstable, most of all where that element is among its competing phases.", "In our tests r²SCAN made most magnetic metals' net moments too large, a few by over half. A weak moment can be several times too large, and even a large one may not be real."], "caution": "Some of these results are doubtful; see the notes after them.", "structure": {"cell": {"a": 6.189, "b": 7.351, "c": 16.01}, "sites": [["La", "4g", 0, 0.2776, 0], ["La", "4i", 0, 0, 0.1921], ["La", "8l", 0, 0.2366, 0.3799], ["Fe", "4e", 0.3112, 0, 0], ["Sn", "4j", 0.5, 0, 0.3054]], "relaxed_in": "r²SCAN", "starting_structure": "a calculated one from the Alexandria database"}, "values": {"magnetic_order": "ferromagnetic", "kind_of_order_is_decided_in_this_method": false, "net_moment_μB_per_formula_unit": 1.54, "magnetisation_T": 0.099, "site_moments_μB": {"La1": -0.1, "La2": 0.04, "La3": -0.07, "Fe": 2.25, "Sn": -0.04}, "spin_polarisation_at_fermi_level_percent": 29, "with_spin_orbit": {"sizes_of_spin_moments_μB": {"Fe": 2.24}, "net_spin_moment_μB_per_formula_unit": 1.67}, "without_it_on_the_same_k_points": {"sizes_of_spin_moments_μB": {"Fe": 2.25}, "net_spin_moment_μB_per_formula_unit": 1.67}, "list_of_orders": [{"order": "parallel spins", "energy_meV_per_magnetic_atom": 0}, {"order": "spins opposed in none of the Fe–Fe pairs at 2.34 Å, none at 3.85 Å, none at 7.35 Å and all at 8.84 Å", "energy_meV_per_magnetic_atom": 8.2}, {"order": "spins opposed in none of the Fe–Fe pairs at 2.34 Å, none at 3.85 Å, all at 7.35 Å and half at 8.84 Å", "energy_meV_per_magnetic_atom": 8.2}, {"order": "spins opposed in none of the Fe–Fe pairs at 2.34 Å, all at 3.85 Å, all at 7.35 Å and half at 8.84 Å", "energy_meV_per_magnetic_atom": 19.0}, {"order": "spins opposed in all of the Fe–Fe pairs at 2.34 Å, none at 3.85 Å, all at 7.35 Å and half at 8.84 Å", "energy_meV_per_magnetic_atom": 189}]}, "ground_state": {"method": "r²SCAN", "program": "dft", "energy_above_hull_meV_per_atom": 89}, "notes_on_the_results": {"notes": ["By their coarse meshes of k-points, the list's energies can be several meV off.", "The crystal's relaxation moved far from the starting structure.", "The crystal's relaxation began in space group C2/m with 12 atoms in the primitive cell, and ended within 0.03 Å of the higher symmetry of space group Immm.", "The magnetic order is undecided, since the lowest states are too close to rank with confidence. One of them has opposed spins and no net moment, and the values are for another.", "This is the lowest state found from 25 collinear starts. The list's distances and energies, per Fe, are from rougher runs with fewer k-points, on one structure close to the final one. With the two compared states relaxed and with the full k-points, the best other state lies 3.7 meV per Fe higher. The list leaves out further states, from +210 up."]}}